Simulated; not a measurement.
{"formula": "Fe3O4", "space_group": "Imma", "property": "a calculation that gave no result", "of": {"calculation": "a swap", "settings": {"elements": "electronegative"}}, "method": {"name": "a swap, for the crystal as relaxed in r²SCAN+U (U = 2.5 eV on Fe)", "program": "dft"}, "notes": ["Those differ slightly, which adds to the error of any difference between the runs, and can by itself fail a check.", "The remaining notes are on the crystal's structure and ground state.", "In our tests on oxides, the gap in r²SCAN with a U missed measured ones by 0.5 eV on average, and was about as often too wide as too narrow.", "r²SCAN+U can choose the wrong magnetic order, or give one to a crystal that really has none.", "With a U, an order of the d orbitals can distort a crystal far more than it really does."], "structure": {"cell": {"a": 5.914, "b": 5.979, "c": 8.506}, "sites": [["Fe", "4a", 0, 0, 0], ["Fe", "4c", 0.25, 0.25, 0.25], ["Fe", "4e", 0, 0.25, 0.6309], ["O", "8h", 0, 0.0041, 0.2382], ["O", "8i", 0.2358, 0.25, 0.9982]], "relaxed_in": "r²SCAN+U (U = 2.5 eV on Fe)", "starting_structure": "a measured one from the Crystallography Open Database"}, "ground_state": {"method": "r²SCAN+U", "program": "dft", "energy_above_hull_meV_per_atom": 0, "magnetic_order": "ferrimagnetic"}, "notes_on_the_results": {"notes": ["It was stopped before it finished.", "The remaining notes are on the crystal's structure and ground state.", "The crystal's relaxation began in space group Fd-3m with 14 atoms in the primitive cell, and didn't keep that symmetry."]}, "run_times": {"this_calculation": ["The learned potential PET-OMat, relaxations of a supercell with an antisite pair, 2 runs (84 atoms): 61 s (6 defect positions) and 2.0 min (17 defect positions) on 16 vCPUs (Intel Xeon).", "r²SCAN+U relaxation in a fixed cell, 17 runs (84 atoms, 16 k-points, spin-polarised): from 24 min (16 steps) to 1.7 h (57 steps) on 16 vCPUs (AMD EPYC), summing to 16 h.", "r²SCAN+U single point, 2 runs (14 atoms, spin-polarised): 48 s (96 k-points) and 3.3 min (360 k-points) on 4 vCPUs (Intel Xeon 6975P-C).", "r²SCAN+U single point, 8 runs (84 atoms, 16 k-points, spin-polarised): 4.1 to 17 min each on 16 vCPUs (AMD EPYC), summing to 93 min.", "r²SCAN+U single point, with its SCF unconverged, 7 runs (84 atoms, 16 k-points, spin-polarised): 21 to 43 min each on 16 vCPUs (AMD EPYC), summing to 3.8 h.", "r²SCAN+U single point (84 atoms, 16 k-points, spin-polarised): 30 min on 16 vCPUs (AMD EPYC).", "r²SCAN+U single point, 8 runs (84 atoms, 16 k-points, spin-polarised): 20 to 62 min each on 32 vCPUs, summing to 5.7 h.", "r²SCAN+U relaxation in a fixed cell, with its SCF unconverged, 6 runs (84 atoms, 16 k-points, spin-polarised): from 28 min to 2.4 h (6 steps) on 16 vCPUs (AMD EPYC), summing to 8.5 h.", "r²SCAN+U relaxation in a fixed cell, unconverged, 2 runs (84 atoms, 16 k-points, spin-polarised): 77 min (62 steps) and 88 min (60 steps) on 16 vCPUs (AMD EPYC).", "r²SCAN+U relaxation in a fixed cell, unfinished, 3 runs (84 atoms, 16 k-points, spin-polarised): 5.0 h each on 32 vCPUs (AMD EPYC), summing to 15 h.", "Together these used 1191 vCPU-hours."]}}